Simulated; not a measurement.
{"material": "Cu(001) on Sr-ended SrSnO₃(010) (orthorhombic perovskite structure)", "family": "metal films on oxides and halides", "design": {"metal": "Cu(001)", "substrate": "SrSnO3(010):Sr"}, "interface": "Cu(001) on Sr-ended SrSnO₃(010) (orthorhombic perovskite structure)", "metal_structure": "fcc", "model": "A clean film on a clean face, at 0 K. It is strained to a common cell with at least six of its atoms to a layer, and never to a smaller one or a multiple of that, even where the two lattices match, so it usually meets the face at many different sites. The work of adhesion is the work to part them, or twice the metal's surface energy if that is less. The contact angle follows from it by the Young–Dupré equation.", "method": "r²SCAN+rVV10 with PAW at 450 eV, in the DFT code. The learned potential PET-MAD searched for the face's reconstruction and the film's placing, and DFT relaxed the lowest that it found, with the ceramic's lower half held and the film's outer layers rigid. There is no dipole correction. Each material's crystal and surface energy, and an insulator's band edges, were calculated once beforehand, and aren't among this design's timed runs.", "check_against_measurements": {"summary": "The work of adhesion was compared with published wetting, mostly read at second hand (Harding 1970, Ogino 1973, Li 1992, Gladkikh 2015, and others). Nearly all is of liquid drops, whose works were divided by 0.78, the median ratio of the liquids' measured tensions to the calculated surface energies. On 46 pairs, changes were 0.73 J/m² off, against 0.84 for predicting none, but changes of substrate alone were no better than predicting none, and Fe, Co and Ni on silica came out about 1 J/m² too low. So the least change is supported only for a change of metal. A single contact angle, fitted to all pairs, does better, at 0.60. Pairs that reacted in the laboratory were left out, though some are allowed here, such as Ti on MgO. The angle was not scored, and the height and the barrier are unchecked. Three pairs that were found later, on Y₂O₃ and BaTiO₃, were missed by 0.4 to 0.6 J/m², and leave those figures nearly as they are. Only 16 of the listed crystals were compared, so the rest are unchecked, as are films of Sb, Bi and compounds.", "properties": {"work of adhesion": {"bar": "missed, with an error in a change of 0.73 J/m² where at most 0.45 was allowed, and 73% of signs right where 80% were needed", "least_change_taken_as_resolved": "0.8 J/m²"}}, "failed": {"a work of adhesion's change between two substrates": "an error in a change of 0.68 J/m², against a bar of 0.45 and 0.60 for predicting no change"}}, "warnings": ["This face's ending names its highest atoms, or an ionic crystal's highest cation, which needn't make up its whole outer plane.", "A barrier below about 1 eV may be no barrier at all, since r²SCAN's Fermi level stops near its own conduction edge, which lies up to 0.8 eV below HSE06's."], "work_of_adhesion_J_per_m2": 0.88, "work_to_part_J_per_m2": 0.88, "work_to_part_before_sides_relax_J_per_m2": 1.23, "work_to_part_by_PET_MAD_J_per_m2": 0.66, "given_back_as_sides_relax_J_per_m2": {"film": 0.27, "ceramic": 0.08}, "contact_angle_degrees": 124, "metal_surface_energy_J_per_m2": 2.02, "ceramic_surface_energy_mean_of_both_faces_J_per_m2": 1.5, "first_layer_above_highest_ceramic_atom_angstrom": 2.33, "first_layer_to_nearest_ceramic_atom": {"Cu–Sr": {"least_angstrom": 2.87, "mean_angstrom": 3.11, "film_atoms": 21, "film_atoms_near_the_least": 15, "near_means_within_angstrom": 0.35}, "Cu–O": {"least_angstrom": 2.05, "mean_angstrom": 2.87, "film_atoms": 21, "film_atoms_near_the_least": 7, "near_means_within_angstrom": 0.35}, "Cu–Sn": {"least_angstrom": 4.1, "mean_angstrom": 4.7, "film_atoms": 21, "film_atoms_near_the_least": 7, "near_means_within_angstrom": 0.35}}, "in_the_top_angstrom_of_a_cell_of_the_bare_face": "2 O and 2 Sr", "area_angstrom2": 130.3, "film_principal_strains": [0.0444, -0.0627], "angle_as_laid_between_film_shortest_in_plane_bond_and_face_shortest_repeat_degrees": 26.6, "k_mesh": [5, 1, 1], "electron_barrier_with_HSE06_edges_eV": 0.57, "ceramic_HSE06_gap_on_its_mesh_eV": 3.64, "barrier_range_over_the_middle_atoms_eV": 0.52, "barrier_definition": "The bulk's HSE06 conduction edge, lined up on the electrostatic potential at the slab's middle atoms, less the slab's r²SCAN+rVV10 Fermi level. The range is the span of those atoms' line-ups. That span is between single sites of a thin, relaxed slab, and isn't the mean's error. In 173 test designs the innermost atoms alone moved the mean by at most about 0.25 eV.", "bulk_HSE06_and_r2SCAN_edges_seconds_on_16_CPUs": 79, "crystals": ["SrSnO₃ is indexed in Pnma, with a = 5.713 Å, b = 8.066 Å, c = 5.703 Å, as DFT relaxed it. It started from the Crystallography Open Database's entry 9014162, which PET-MAD relaxed first."], "structure_relaxed_by_PET_MAD": {"cell_angstrom": [[5.703, 0.0, 0.0], [0.0, 22.853, 0.0], [0.0, 0.0, 33.292]], "elements": ["Sr", "Sr", "Sr", "Sr", "Sr", "Sr", "Sr", "Sr", "O", "O", "O", "O", "O", "O", "O", "O", "O", "O", "O", "O", "O", "O", "O", "O", "Sn", "Sn", "Sn", "Sn", "Sn", "Sn", "Sn", "Sn", "O", "O", "O", "O", "O", "O", "O", "O", "Sr", "Sr", "Sr", "Sr", "Sr", "Sr", "Sr", "Sr", "O", "O", "O", "O", "O", "O", "O", "O", "O", "O", "O", "O", "O", "O", "O", "O", "Sn", "Sn", "Sn", "Sn", "Sn", "Sn", "Sn", "Sn", "O", "O", "O", "O", "O", "O", "O", "O", "Sr", "Sr", "Sr", "Sr", "Sr", "Sr", "Sr", "Sr", "O", "O", "O", "O", "O", "O", "O", "O", "O", "O", "O", "O", "O", "O", "O", "O", "Sn", "Sn", "Sn", "Sn", "Sn", "Sn", "Sn", "Sn", "O", "O", "O", "O", "O", "O", "O", "O", "Sr", "Sr", "Sr", "Sr", "Sr", "Sr", "Sr", "Sr", "O", "O", "O", "O", "O", "O", "O", "O", "O", "O", "O", "O", "O", "O", "O", "O", "Sn", "Sn", "Sn", "Sn", "Sn", "Sn", "Sn", "Sn", "O", "O", "O", "O", "O", "O", "O", "O", "Cu", "Cu", "Cu", "Cu", "Cu", "Cu", "Cu", "Cu", "Cu", "Cu", "Cu", "Cu", "Cu", "Cu", "Cu", "Cu", "Cu", "Cu", "Cu", "Cu", "Cu", "Cu", "Cu", "Cu", "Cu", "Cu", "Cu", "Cu", "Cu", "Cu", "Cu", "Cu", "Cu", "Cu", "Cu", "Cu", "Cu", "Cu", "Cu", "Cu", "Cu", "Cu", "Cu", "Cu", "Cu", "Cu", "Cu", "Cu", "Cu", "Cu", "Cu", "Cu", "Cu", "Cu", "Cu", "Cu", "Cu", "Cu", "Cu", "Cu", "Cu", "Cu", "Cu", "Cu", "Cu", "Cu", "Cu", "Cu", "Cu", "Cu", "Cu", "Cu", "Cu", "Cu", "Cu", "Cu", "Cu", "Cu", "Cu", "Cu", "Cu", "Cu", "Cu", "Cu"], "positions_angstrom": [[2.88, 22.71, 19.696], [2.828, 5.603, 19.66], [2.912, 11.395, 19.682], [2.908, 17.205, 19.707], [5.664, 19.94, 19.636], [5.676, 2.715, 19.691], [5.647, 8.397, 19.702], [5.596, 14.224, 19.678], [3.171, 19.987, 19.891], [3.186, 2.876, 19.947], [3.139, 8.438, 19.97], [3.051, 14.07, 19.999], [5.446, 17.385, 19.961], [5.376, 0.097, 19.939], [5.33, 5.791, 19.957], [5.53, 11.679, 20.003], [1.593, 18.441, 18.038], [1.594, 1.279, 18.142], [1.53, 6.998, 18.095], [1.598, 12.699, 17.992], [1.299, 21.316, 18.11], [1.256, 4.135, 18.15], [1.29, 9.864, 18.22], [1.312, 15.612, 18.223], [2.866, 20.015, 17.844], [2.844, 2.854, 17.87], [2.831, 8.564, 17.899], [2.833, 14.292, 17.906], [0.014, 22.878, 17.853], [-0.03, 5.702, 17.87], [0.024, 11.438, 17.904], [0.027, 17.164, 17.88], [4.132, 21.614, 17.629], [4.064, 4.475, 17.626], [4.122, 10.168, 17.781], [4.139, 15.87, 17.834], [4.457, 18.733, 17.564], [4.47, 1.629, 17.608], [4.427, 7.313, 17.604], [4.448, 13.031, 17.638], [2.881, 17.264, 15.811], [2.878, 0.139, 15.787], [2.858, 5.866, 15.789], [2.873, 11.568, 15.822], [5.697, 20.154, 15.78], [5.678, 3.002, 15.779], [5.681, 8.699, 15.807], [5.702, 14.399, 15.799], [2.504, 19.967, 15.834], [2.482, 2.783, 15.849], [2.5, 8.561, 15.87], [2.536, 14.317, 15.87], [0.368, 22.799, 15.836], [0.344, 5.629, 15.85], [0.325, 11.3, 15.868], [0.343, 16.986, 15.86], [4.473, 18.742, 14.117], [4.458, 1.605, 14.104], [4.453, 7.321, 14.117], [4.461, 13.03, 14.126], [4.104, 21.601, 14.101], [4.083, 4.465, 14.108], [4.081, 10.182, 14.105], [4.092, 15.894, 14.093], [-0.0, -0.001, 13.793], [-0.012, 5.709, 13.802], [-0.009, 11.415, 13.81], [-0.001, 17.126, 13.804], [2.865, 19.989, 13.798], [2.853, 2.853, 13.799], [2.853, 8.573, 13.805], [2.862, 14.285, 13.807], [1.236, 21.225, 13.552], [1.225, 4.087, 13.558], [1.221, 9.794, 13.555], [1.226, 15.5, 13.55], [1.633, 18.355, 13.592], [1.622, 1.232, 13.551], [1.62, 6.945, 13.584], [1.627, 12.65, 13.617], [2.82, 22.7, 11.784], [2.82, 5.56, 11.784], [2.82, 11.273, 11.784], [2.82, 16.986, 11.784], [0.031, 19.843, 11.784], [0.031, 2.703, 11.784], [0.031, 8.416, 11.784], [0.031, 14.13, 11.784], [3.236, 20.071, 11.784], [3.236, 2.931, 11.784], [3.236, 8.644, 11.784], [3.236, 14.357, 11.784], [5.319, 17.214, 11.784], [5.319, 0.074, 11.784], [5.319, 5.788, 11.784], [5.319, 11.501, 11.784], [1.616, 18.376, 10.038], [1.616, 1.237, 10.038], [1.616, 6.95, 10.038], [1.616, 12.663, 10.038], [1.234, 21.233, 10.038], [1.234, 4.093, 10.038], [1.234, 9.806, 10.038], [1.234, 15.519, 10.038], [2.856, 19.992, 9.778], [2.856, 2.852, 9.778], [2.856, 8.566, 9.778], [2.856, 14.279, 9.778], [5.698, 22.849, 9.778], [5.698, 5.71, 9.778], [5.698, 11.423, 9.778], [5.698, 17.136, 9.778], [4.09, 21.608, 9.465], [4.09, 4.468, 9.465], [4.09, 10.181, 9.465], [4.09, 15.894, 9.465], [4.463, 18.751, 9.466], [4.463, 1.611, 9.466], [4.463, 7.324, 9.466], [4.463, 13.038, 9.466], [2.893, 17.273, 7.699], [2.893, 0.133, 7.699], [2.893, 5.846, 7.699], [2.893, 11.56, 7.699], [5.661, 20.13, 7.7], [5.661, 2.99, 7.7], [5.661, 8.704, 7.7], [5.661, 14.417, 7.7], [2.49, 19.941, 7.757], [2.49, 2.801, 7.757], [2.49, 8.514, 7.757], [2.49, 14.228, 7.757], [0.36, 22.798, 7.757], [0.36, 5.659, 7.757], [0.36, 11.372, 7.757], [0.36, 17.085, 7.757], [4.404, 18.696, 5.961], [4.404, 1.556, 5.961], [4.404, 7.27, 5.961], [4.404, 12.983, 5.961], [4.151, 21.552, 5.962], [4.151, 4.413, 5.962], [4.151, 10.126, 5.962], [4.151, 15.839, 5.962], [0.051, 0.02, 5.772], [0.051, 5.733, 5.772], [0.051, 11.446, 5.772], [0.051, 17.16, 5.772], [2.801, 20.016, 5.772], [2.801, 2.876, 5.772], [2.801, 8.59, 5.772], [2.801, 14.303, 5.772], [1.2, 21.22, 5.502], [1.2, 4.08, 5.502], [1.2, 9.793, 5.502], [1.2, 15.506, 5.502], [1.652, 18.362, 5.5], [1.652, 1.223, 5.5], [1.652, 6.936, 5.5], [1.652, 12.649, 5.5], [6.75, 7.026, 22.446], [4.816, 5.653, 21.973], [8.017, 4.85, 22.514], [7.501, 10.074, 22.468], [5.305, 9.131, 22.558], [8.885, 8.094, 21.926], [6.116, 12.066, 21.944], [9.626, 11.256, 22.509], [6.885, 15.671, 22.461], [4.757, 14.5, 22.526], [8.256, 13.686, 21.923], [7.693, 18.784, 22.408], [5.509, 17.669, 21.946], [9.087, 16.634, 22.562], [6.435, 20.971, 22.485], [4.102, 19.997, 22.274], [7.22, 24.266, 22.456], [5.168, 23.004, 21.949], [8.574, 22.155, 22.573], [5.914, 26.401, 22.528], [9.182, 25.631, 21.941], [8.453, 6.47, 24.145], [6.263, 5.296, 24.185], [4.104, 4.19, 24.07], [9.239, 9.536, 24.175], [7.047, 8.54, 24.255], [4.895, 7.347, 24.087], [7.872, 11.887, 24.045], [5.73, 10.807, 24.185], [8.664, 14.953, 24.183], [6.528, 13.866, 24.047], [4.348, 12.876, 24.217], [9.507, 18.358, 24.152], [7.336, 17.239, 24.224], [5.165, 16.207, 24.184], [8.15, 20.448, 24.211], [5.942, 19.304, 24.095], [9.002, 23.859, 24.132], [6.799, 22.672, 24.209], [4.648, 21.605, 24.13], [7.654, 25.937, 24.189], [5.443, 24.758, 24.134], [6.663, 6.895, 26.011], [4.49, 5.807, 26.011], [8.021, 4.719, 26.011], [7.478, 10.16, 26.011], [5.305, 9.072, 26.011], [8.836, 7.984, 26.011], [6.12, 12.336, 26.011], [9.65, 11.248, 26.011], [6.935, 15.601, 26.011], [4.762, 14.513, 26.011], [8.293, 13.425, 26.011], [7.75, 18.866, 26.011], [5.577, 17.778, 26.011], [9.107, 16.689, 26.011], [6.392, 21.042, 26.011], [4.219, 19.954, 26.011], [7.206, 24.307, 26.011], [5.034, 23.219, 26.011], [8.564, 22.131, 26.011], [5.848, 26.484, 26.011], [9.379, 25.395, 26.011], [8.428, 6.351, 27.792], [6.256, 5.263, 27.792], [4.083, 4.175, 27.792], [9.243, 9.616, 27.792], [7.071, 8.528, 27.792], [4.898, 7.44, 27.792], [7.885, 11.792, 27.792], [5.713, 10.704, 27.792], [8.7, 15.057, 27.792], [6.527, 13.969, 27.792], [4.355, 12.881, 27.792], [9.515, 18.322, 27.792], [7.342, 17.234, 27.792], [5.17, 16.145, 27.792], [8.157, 20.498, 27.792], [5.984, 19.41, 27.792], [8.972, 23.763, 27.792], [6.799, 22.675, 27.792], [4.626, 21.586, 27.792], [7.614, 25.939, 27.792], [5.441, 24.851, 27.792]]}, "structure_relaxed_by_DFT": {"cell_angstrom": [[5.703, 0.0, 0.0], [0.0, 22.853, 0.0], [0.0, 0.0, 33.292]], "elements": ["Sr", "Sr", "Sr", "Sr", "Sr", "Sr", "Sr", "Sr", "O", "O", "O", "O", "O", "O", "O", "O", "O", "O", "O", "O", "O", "O", "O", "O", "Sn", "Sn", "Sn", "Sn", "Sn", "Sn", "Sn", "Sn", "O", "O", "O", "O", "O", "O", "O", "O", "Sr", "Sr", "Sr", "Sr", "Sr", "Sr", "Sr", "Sr", "O", "O", "O", "O", "O", "O", "O", "O", "O", "O", "O", "O", "O", "O", "O", "O", "Sn", "Sn", "Sn", "Sn", "Sn", "Sn", "Sn", "Sn", "O", "O", "O", "O", "O", "O", "O", "O", "Sr", "Sr", "Sr", "Sr", "Sr", "Sr", "Sr", "Sr", "O", "O", "O", "O", "O", "O", "O", "O", "O", "O", "O", "O", "O", "O", "O", "O", "Sn", "Sn", "Sn", "Sn", "Sn", "Sn", "Sn", "Sn", "O", "O", "O", "O", "O", "O", "O", "O", "Sr", "Sr", "Sr", "Sr", "Sr", "Sr", "Sr", "Sr", "O", "O", "O", "O", "O", "O", "O", "O", "O", "O", "O", "O", "O", "O", "O", "O", "Sn", "Sn", "Sn", "Sn", "Sn", "Sn", "Sn", "Sn", "O", "O", "O", "O", "O", "O", "O", "O", "Cu", "Cu", "Cu", "Cu", "Cu", "Cu", "Cu", "Cu", "Cu", "Cu", "Cu", "Cu", "Cu", "Cu", "Cu", "Cu", "Cu", "Cu", "Cu", "Cu", "Cu", "Cu", "Cu", "Cu", "Cu", "Cu", "Cu", "Cu", "Cu", "Cu", "Cu", "Cu", "Cu", "Cu", "Cu", "Cu", "Cu", "Cu", "Cu", "Cu", "Cu", "Cu", "Cu", "Cu", "Cu", "Cu", "Cu", "Cu", "Cu", "Cu", "Cu", "Cu", "Cu", "Cu", "Cu", "Cu", "Cu", "Cu", "Cu", "Cu", "Cu", "Cu", "Cu", "Cu", "Cu", "Cu", "Cu", "Cu", "Cu", "Cu", "Cu", "Cu", "Cu", "Cu", "Cu", "Cu", "Cu", "Cu", "Cu", "Cu", "Cu", "Cu", "Cu", "Cu"], "positions_angstrom": [[2.858, 22.674, 19.678], [2.834, 5.596, 19.649], [2.892, 11.389, 19.676], [2.894, 17.209, 19.691], [5.647, 19.933, 19.643], [5.683, 2.7, 19.68], [5.647, 8.366, 19.693], [5.595, 14.216, 19.685], [3.14, 19.97, 19.8], [3.199, 2.868, 19.898], [3.136, 8.4, 19.922], [3.038, 14.029, 19.944], [5.438, 17.397, 19.906], [5.351, 0.09, 19.886], [5.324, 5.8, 19.894], [5.524, 11.697, 19.944], [1.604, 18.399, 17.961], [1.605, 1.246, 18.088], [1.55, 6.966, 18.022], [1.623, 12.656, 17.914], [1.25, 21.276, 18.045], [1.241, 4.106, 18.098], [1.258, 9.829, 18.169], [1.27, 15.568, 18.162], [2.853, 20.003, 17.801], [2.848, 2.843, 17.857], [2.833, 8.555, 17.884], [2.831, 14.278, 17.89], [-0.007, 22.869, 17.835], [-0.04, 5.695, 17.857], [0.013, 11.436, 17.891], [0.011, 17.159, 17.86], [4.105, 21.616, 17.56], [4.059, 4.465, 17.564], [4.101, 10.175, 17.735], [4.109, 15.877, 17.784], [4.452, 18.729, 17.494], [4.47, 1.626, 17.544], [4.425, 7.311, 17.533], [4.454, 13.036, 17.574], [2.875, 17.248, 15.813], [2.869, 0.145, 15.782], [2.852, 5.868, 15.795], [2.874, 11.558, 15.822], [5.69, 20.157, 15.778], [5.678, 3.005, 15.783], [5.684, 8.701, 15.814], [5.705, 14.398, 15.807], [2.487, 19.962, 15.795], [2.476, 2.78, 15.824], [2.499, 8.577, 15.842], [2.532, 14.326, 15.842], [0.364, 22.799, 15.809], [0.342, 5.619, 15.825], [0.319, 11.289, 15.843], [0.336, 16.974, 15.83], [4.474, 18.748, 14.089], [4.459, 1.614, 14.078], [4.457, 7.33, 14.094], [4.466, 13.037, 14.101], [4.097, 21.608, 14.075], [4.074, 4.476, 14.081], [4.077, 10.189, 14.072], [4.086, 15.901, 14.06], [-0.003, 0.001, 13.792], [-0.014, 5.711, 13.803], [-0.009, 11.416, 13.809], [-0.002, 17.127, 13.802], [2.861, 19.99, 13.792], [2.849, 2.857, 13.799], [2.851, 8.576, 13.804], [2.86, 14.286, 13.806], [1.24, 21.235, 13.521], [1.227, 4.096, 13.53], [1.227, 9.803, 13.523], [1.233, 15.509, 13.519], [1.622, 18.364, 13.558], [1.613, 1.242, 13.523], [1.613, 6.953, 13.561], [1.622, 12.656, 13.592], [2.82, 22.7, 11.784], [2.82, 5.56, 11.784], [2.82, 11.273, 11.784], [2.82, 16.986, 11.784], [0.031, 19.843, 11.784], [0.031, 2.703, 11.784], [0.031, 8.416, 11.784], [0.031, 14.13, 11.784], [3.236, 20.071, 11.784], [3.236, 2.931, 11.784], [3.236, 8.644, 11.784], [3.236, 14.357, 11.784], [5.319, 17.214, 11.784], [5.319, 0.074, 11.784], [5.319, 5.788, 11.784], [5.319, 11.501, 11.784], [1.616, 18.376, 10.038], [1.616, 1.237, 10.038], [1.616, 6.95, 10.038], [1.616, 12.663, 10.038], [1.234, 21.233, 10.038], [1.234, 4.093, 10.038], [1.234, 9.806, 10.038], [1.234, 15.519, 10.038], [2.856, 19.992, 9.778], [2.856, 2.852, 9.778], [2.856, 8.566, 9.778], [2.856, 14.279, 9.778], [5.698, 22.849, 9.778], [5.698, 5.71, 9.778], [5.698, 11.423, 9.778], [5.698, 17.136, 9.778], [4.09, 21.608, 9.465], [4.09, 4.468, 9.465], [4.09, 10.181, 9.465], [4.09, 15.894, 9.465], [4.463, 18.751, 9.466], [4.463, 1.611, 9.466], [4.463, 7.324, 9.466], [4.463, 13.038, 9.466], [2.893, 17.273, 7.699], [2.893, 0.133, 7.699], [2.893, 5.846, 7.699], [2.893, 11.56, 7.699], [5.661, 20.13, 7.7], [5.661, 2.99, 7.7], [5.661, 8.704, 7.7], [5.661, 14.417, 7.7], [2.49, 19.941, 7.757], [2.49, 2.801, 7.757], [2.49, 8.514, 7.757], [2.49, 14.228, 7.757], [0.36, 22.798, 7.757], [0.36, 5.659, 7.757], [0.36, 11.372, 7.757], [0.36, 17.085, 7.757], [4.404, 18.696, 5.961], [4.404, 1.556, 5.961], [4.404, 7.27, 5.961], [4.404, 12.983, 5.961], [4.151, 21.552, 5.962], [4.151, 4.413, 5.962], [4.151, 10.126, 5.962], [4.151, 15.839, 5.962], [0.051, 0.02, 5.772], [0.051, 5.733, 5.772], [0.051, 11.446, 5.772], [0.051, 17.16, 5.772], [2.801, 20.016, 5.772], [2.801, 2.876, 5.772], [2.801, 8.59, 5.772], [2.801, 14.303, 5.772], [1.2, 21.22, 5.502], [1.2, 4.08, 5.502], [1.2, 9.793, 5.502], [1.2, 15.506, 5.502], [1.652, 18.362, 5.5], [1.652, 1.223, 5.5], [1.652, 6.936, 5.5], [1.652, 12.649, 5.5], [6.739, 6.97, 22.375], [4.672, 5.723, 22.078], [8.009, 4.804, 22.448], [7.512, 10.09, 22.402], [5.338, 9.12, 22.492], [8.885, 8.078, 21.946], [6.13, 12.107, 21.98], [9.643, 11.223, 22.445], [6.916, 15.642, 22.393], [4.768, 14.543, 22.469], [8.281, 13.634, 21.947], [7.729, 18.847, 22.343], [5.558, 17.65, 21.959], [9.086, 16.657, 22.501], [6.436, 21.006, 22.429], [4.193, 19.981, 22.348], [7.218, 24.276, 22.373], [5.137, 23.05, 21.962], [8.566, 22.125, 22.497], [5.9, 26.444, 22.457], [9.228, 25.592, 21.955], [8.488, 6.44, 24.043], [6.272, 5.296, 24.13], [4.102, 4.166, 24.033], [9.258, 9.547, 24.112], [7.081, 8.52, 24.158], [4.912, 7.381, 24.042], [7.887, 11.879, 23.987], [5.742, 10.784, 24.126], [8.675, 14.977, 24.122], [6.539, 13.867, 23.989], [4.357, 12.877, 24.11], [9.518, 18.338, 24.107], [7.332, 17.255, 24.126], [5.176, 16.202, 24.119], [8.159, 20.458, 24.154], [5.958, 19.331, 24.04], [9.005, 23.85, 24.033], [6.812, 22.689, 24.136], [4.645, 21.64, 24.086], [7.637, 25.925, 24.12], [5.435, 24.771, 24.034], [6.672, 6.896, 25.922], [4.499, 5.807, 25.922], [8.03, 4.719, 25.922], [7.486, 10.16, 25.922], [5.314, 9.072, 25.922], [8.844, 7.984, 25.922], [6.129, 12.337, 25.922], [9.659, 11.248, 25.922], [6.943, 15.601, 25.922], [4.771, 14.513, 25.922], [8.301, 13.425, 25.922], [7.758, 18.866, 25.922], [5.585, 17.778, 25.922], [9.116, 16.69, 25.922], [6.4, 21.043, 25.922], [4.228, 19.954, 25.922], [7.215, 24.307, 25.922], [5.042, 23.219, 25.922], [8.573, 22.131, 25.922], [5.857, 26.484, 25.922], [9.388, 25.396, 25.922], [8.437, 6.351, 27.703], [6.264, 5.263, 27.703], [4.092, 4.175, 27.703], [9.252, 9.616, 27.703], [7.079, 8.528, 27.703], [4.906, 7.44, 27.703], [7.894, 11.793, 27.703], [5.721, 10.704, 27.703], [8.709, 15.057, 27.703], [6.536, 13.969, 27.703], [4.363, 12.881, 27.703], [9.523, 18.322, 27.703], [7.351, 17.234, 27.703], [5.178, 16.145, 27.703], [8.166, 20.498, 27.703], [5.993, 19.41, 27.703], [8.98, 23.763, 27.703], [6.808, 22.675, 27.703], [4.635, 21.587, 27.703], [7.622, 25.94, 27.703], [5.45, 24.851, 27.703]]}, "run_times": ["search of a film's placings with PET-MAD (244 atoms): 362 s on 16 vCPUs (Intel Xeon).", "r²SCAN+rVV10 relaxation of a slab (244 atoms): 728 s on 60 vCPUs (AMD EPYC).", "r²SCAN+rVV10 relaxation of a slab, 4 runs (84 to 160 atoms): 69 to 966 s each on 16 vCPUs (AMD EPYC).", "r²SCAN+rVV10 levels of a slab (244 atoms): 161 s on 60 vCPUs (AMD EPYC)."]}